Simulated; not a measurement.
{"formula": "Cu3CrO6", "space_group": "R3", "property": "orbital make-up of the electronic states", "method": {"name": "r²SCAN+U (U = 3 eV on Cu and 1 eV on Cr), with Löwdin's projections of the states", "program": "our DFT code", "known_error": "In our tests on eleven compounds of Cr to Ni, VASP's U, which acts on other orbitals than our DFT code's, gave the d states 1 to 9 points more of the valence edge, in one made the lowest empty state another band's, and moved the d states' centre up by up to 0.4 eV and the anion's p down by up to 0.6 in the five where those were compared, while another choice of orbitals often changes a share by 10 to 60% of itself."}, "notes": ["Our DFT code projects the states on free atoms' orbitals, made orthogonal by Löwdin's method, and our own script averages over energy, so counts and shares are approximate.", "A shell's centre is the mean energy of the middle 80% of its filled states, over all its element's atoms, and its marks are the means around their 10% and 90% points. Its count includes its share of the bonds, so a formally empty shell has one too.", "What a shell has below the lowest energy that is counted, as in the 2s bands of N, O and F, is left out, so its count can be short.", "Energies are from the valence-band top, and states are counted down to −12 eV. A shell may have gaps between its marks, so its centre is a mean and needn't be a level. Weight in a distant band can pull a mark far out, and the centre too.", "The U lowers the filled states of the shell that it acts on and raises the empty ones, so these figures depend on its size.", "The shares of the highest filled and the lowest empty state are means over any states that are degenerate with them. Those within 0.3 eV can differ, since a flatter band nearby can outweigh that state.", "The rest of the states lies in shells that aren't named, such as most elements' outer s, or in no orbital, as between the atoms. Most metals' empty p shells aren't projected on, so their neighbours' counts and shares take in part of that weight.", "The remaining notes are on the crystal's structure and ground state.", "In our tests on ten oxides and oxychlorides of divalent Cu, the gap in r²SCAN with a U missed measured ones by 0.4 eV on average, and was from 1.0 too narrow to 0.4 too wide.", "r²SCAN+U can choose the wrong magnetic order, or give one to a crystal that really has none.", "With a U, an order of the d orbitals can distort a crystal far more than it really does."], "caution": "The crystal's structure or ground state is in some doubt; see the notes after the results.", "values": {"filled_shells": {"Cu 3d": {"electrons_per_atom": 9.1, "centre_eV": -3.86, "lower_mark_eV": -6.0, "upper_mark_eV": -1.7}, "Cr 3d": {"electrons_per_atom": 3.9, "centre_eV": -3.7, "lower_mark_eV": -6.4, "upper_mark_eV": -0.8}, "O 2p": {"electrons_per_atom": 4.9, "centre_eV": -3.49, "lower_mark_eV": -6.3, "upper_mark_eV": -0.8}}, "shares_within_0.3_eV_of_the_valence_band_top_percent": {"O 2p": 61, "Cr 3d": 17, "Cu 3d": 17, "the rest": 4}, "shares_within_0.3_eV_of_the_conduction_band_bottom_percent": {"O 2p": 47, "Cu 3d": 28, "Cr 3d": 19, "the rest": 6}, "shares_of_the_highest_filled_state_percent": {"O 2p": 62, "Cu 3d": 18, "Cr 3d": 16, "the rest": 4}, "shares_of_the_lowest_empty_state_percent": {"O 2p": 47, "Cu 3d": 32, "Cr 3d": 15, "the rest": 6}}, "structure": {"cell": {"a": 8.627, "c": 9.063}, "sites": [["Cu", "9b", 0.0278, 0.7478, 0], ["Cu", "9b", 0.0736, 0.3748, 0.2743], ["Cr", "3a", 0, 0, 0.2955], ["Cr", "3a", 0, 0, 0.793], ["O", "9b", 0.0094, 0.1974, 0.4204], ["O", "9b", 0.0166, 0.1839, 0.9249], ["O", "9b", 0.1643, 0.6806, 0.8637], ["O", "9b", 0.1691, 0.6917, 0.3443]], "relaxed_in": "r²SCAN+U (U = 3 eV on Cu and 1 eV on Cr)", "starting_structure": "a calculated one from the Alexandria database"}, "ground_state": {"method": "r²SCAN+U", "program": "our DFT code", "energy_above_hull_meV_per_atom": 223, "magnetic_order": "antiferromagnetic"}, "notes_on_the_results": {"notes": ["The remaining notes are on the crystal's structure and ground state.", "The crystal's relaxation began in space group R-3 with 20 atoms in the primitive cell, and didn't keep that symmetry.", "The electrons with a U may settle in several states, and this is the lowest that a search found in this cell."]}, "run_times": {"this_property": ["Our DFT code, r²SCAN+U single point with density of states (40 atoms, 5×5×5 k-mesh, 8×8×8 k-mesh for the density of states, spin-polarised): 14 min on 16 vCPUs (AMD EPYC)."]}}